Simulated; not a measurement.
{"formula": "Ba2Pt5Cu5", "space_group": "Pmmm", "property": "plasma frequency and Fermi velocity", "method": {"name": "r²SCAN", "program": "The DFT code and BoltzTraP2 26.3.1", "known_error": "In our tests on 28 metals, its plasma frequencies missed the measured ones by 13% in the median and were mostly too high, most of all in the magnets Fe and FeSn, at 1.7 and 2.6 times the measured."}, "notes": ["BoltzTraP2 interpolated the bands from 444 irreducible k-points. The sums over the Fermi surface are at 300 K, without spin–orbit coupling. The plasma frequency is Drude's, unscreened. All electrons are taken to have one mean free path λ, which isn't calculated. Correlations that make electrons heavier are left out."], "values": {"plasma_frequency_eV": 3.63, "rms_fermi_velocity_1e5_m_per_s": 5.73, "resistivity_times_mean_free_path_1e-16_ohm_m2": 22.4, "lowest_plasma_frequency_eV": 3.3, "highest_plasma_frequency_eV": 4.11, "resistivity_times_mean_free_path_along_best_axis_1e-16_ohm_m2": 19.8, "resistivity_times_mean_free_path_along_worst_axis_1e-16_ohm_m2": 24.2}, "structure": {"cell": {"a": 4.085, "b": 5.563, "c": 9.355}, "sites": [["Ba", "1a", 0, 0, 0], ["Ba", "1g", 0, 0.5, 0.5], ["Pt", "1d", 0.5, 0, 0.5], ["Pt", "4v", 0.5, 0.2524, 0.2437], ["Cu", "1f", 0.5, 0.5, 0], ["Cu", "2q", 0, 0, 0.3315], ["Cu", "2r", 0, 0.5, 0.1598]], "relaxed_in": "r²SCAN", "starting_structure": "a calculated one from the Alexandria database"}, "ground_state": {"method": "r²SCAN", "program": "dft", "energy_above_hull_meV_per_atom": 0, "magnetic_order": "none"}, "notes_on_the_results": {"notes": ["The plasma frequency is 4.11 eV along a, 3.43 along b and 3.30 along c, with a root mean square of 3.63. On their own k-mesh, these sums have 0.27 states per eV and atom at the Fermi level.", "The resistivity times λ is 19.8 × 10⁻¹⁶ Ω m² along a, 23.6 along c and 24.2 along b, with a harmonic mean of 22.4."]}, "run_times": {"this_property": ["r²SCAN single point with band energies, 5 runs (12 atoms, 210 k-points): from 14 s (bands at 75 k-points) to 34 s (bands at 320 k-points) on 16 vCPUs (AMD EPYC), summing to 2.0 min.", "BoltzTraP2, band interpolation and Boltzmann transport, 3 runs (12 atoms, 8 bands): from 4 s (75 irreducible k-points) to 5 s (444 irreducible k-points) on 4 vCPUs (AMD EPYC), summing to 14 s.", "Together these used 34 vCPU-minutes."]}}